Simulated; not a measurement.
{"formula": "La2MgFe2", "space_group": "Cmmm", "property": "optical response and colour of a metal", "method": {"name": "r²SCAN", "program": "dft", "known_error": "In our tests on 21 metals, its reflectance near 633 nm missed the measured one by 4 percentage points in the median, but by 19 to 28 in copper, TiN and AuAl₂, and in an earlier test by 38 in VN."}, "notes": ["The spectrum is that of independent particles, without local fields or spin–orbit coupling. The free electrons' damping isn't calculated, but taken as 0.1 eV. The transitions between bands are smeared by 0.1 eV, and their lifetimes, which would smooth peaks and dips, are left out.", "A reflectance is a flat surface's at normal incidence, and the colour is that of its mirror reflection in daylight. They and ε are means over polarisations. The film is free-standing and has that mean ε, and the sunlight is AM1.5G. The sphere is far smaller than the wavelength, and a value for a range is a mean over photon energy.", "These are the figures of the magnetic order that is given, and can change much with that order. The plasma energy and colour can be far off if the moments are false. r²SCAN misplaces the f levels of La, so the transitions from or to them are unreliable.", "The lowest plasmon is taken as the first energy at which ε₁ rises through zero with an ε₂ under 2, or under 5 if that zero is sharp. The strongest peak of energy loss can lie far higher. Over 8 eV ε₁ often grazes zero, so the plasmon can be many eV wide, and another zero could have counted. Its energy hasn't been tested against measurement.", "The remaining notes are on the crystal's structure and ground state.", "r²SCAN puts the magnetic metals Cr, Fe and Co too low in energy beside many of their compounds, so one that has been made can seem unstable, most of all where that element is among its competing phases.", "r²SCAN can give a metal moments that are too large, or that the real one lacks, and can choose the wrong order."], "structure": {"cell": {"a": 4.322, "b": 14.866, "c": 3.93}, "sites": [["La", "4i", 0, 0.1372, 0], ["Mg", "2c", 0.5, 0, 0.5], ["Fe", "4j", 0, 0.292, 0.5]], "relaxed_in": "r²SCAN", "starting_structure": "a guess, made by putting other elements into a known structure and scaling its cell"}, "values": {"unscreened_plasma_energy_of_free_electrons_eV": 3.31, "least_unscreened_plasma_energy_over_polarisations_eV": 2.67, "polarisation_of_plasmon_and_onset": "along a", "lowest_plasmon_eV": 11.2, "interband_onset_eV": null, "reflectance_percent": {"450 nm": 53, "550 nm": 56, "633 nm": 57, "650 nm": 58}, "permittivity_at_633_nm": {"ε1": -3.9, "ε2": 18}, "interband_ε2": {"0.5 eV": 42, "0.75 eV": 36, "1 eV": 35, "1.25 eV": 33, "1.5 eV": 26, "2 eV": 18, "3 eV": 11, "5 eV": 4.8}, "plasmonic_quality_−ε1/ε2_at_633_nm": 0.21, "colour_CIELAB": {"L*": 79, "a*": 0, "b*": 3, "C*": 3}, "sunlight_absorbed_by_an_opaque_piece_percent": 41, "daylight_through_a_10_nm_film_percent": 26, "width_of_hyperbolic_range_eV": 0.0, "absorption_of_a_small_sphere_in_water_um2_per_um3": {"400 to 700 nm": 19, "700 to 1350 nm": 5.1}, "mean_interband_ε2_from_800_to_2500_nm": 34}, "ground_state": {"method": "r²SCAN", "program": "dft", "energy_above_hull_meV_per_atom": 194, "magnetic_order": "ferromagnetic"}, "notes_on_the_results": {"notes": ["The free electrons' plasma energy is 3.31 eV (3.8 along a, 2.7 along b and 3.3 along c). The plasmon is given for light polarised along a, where the crystal conducts best. That polarisation's ε₁ first rises through zero at 0.92 eV, but with an ε₂ of 36 that is too damped to count as a plasmon. The lowest zero that is sharp, or has little loss, is the plasmon at 11.20 eV.", "For light polarised along a, the ε₂ of the transitions between bands is already over 1 at 0.3 eV, the lowest energy that is looked at, so no onset is given. A clear window, in which it stays under 1 just above the plasmon, is looked for only where the plasmon lies under 5 eV.", "At 633 nm, depending on the polarisation, it reflects 63% along a, 55% along b and 54% along c, a contrast of 9 points.", "The absorption of a small sphere of it in water has no strong, clear peak between 0.5 and 5 eV, but rises to 98 μm² per μm³ by 5 eV. The sphere's plasmon needs ε₁ near −3.5 and a small ε₂.", "From 0.36 eV to 1.26 eV, ε₁ is negative for one polarisation and positive for another, and that is the widest of several such stretches. But to count as hyperbolic it has to be larger in size than ε₂ in both, and no such range is 0.05 eV wide. Within that stretch it comes nearest at 0.56 eV, where ε is −20 + 47i along a, 19 + 39i along b and −23 + 48i along c."]}, "run_times": {"this_property": ["r²SCAN single point with independent-particle optics (5 atoms, 672 k-points, 336-point k-mesh for the optics, 105 bands, k·p interpolation between the k-points, spin-polarised): 2.3 min on 4 vCPUs (AMD EPYC)."]}}